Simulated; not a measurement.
{"fragment": "Ru(Me-amd)2(CO)2", "formula": "RuC10H18N4O2", "covered_by": "O*, 12 in the cell, or 7.5 a nm²", "abbreviations": {"Me-amd": "N,N'-dimethylacetamidinate, C4H9N2"}, "face": "Ru(0001)", "about": "Part of a network of reactions for the thermal atomic layer deposition of Ru on itself. The slab was cut from the crystal at rev-vdW-DF2's lattice (a = 2.711, c = 4.276 Å), and is 6.4 Å thick, with its lowest 50% of atoms held. In rev-vdW-DF2's tests of this slab with Cl, CO and an adatom, a finer k-mesh than the energies' moved an energy of adsorption by up to 0.01 eV (0.5%), a wider cell (where the site was the same) by 0.01 eV (0.6%), and more held layers by 0.07 eV (3.3%), where the percentages are of those energies' mean size.", "method": "Plane-wave PAW DFT in our DFT code. rev-vdW-DF2 made the structures and vibrations, from starts that learned potentials proposed, and r²SCAN+rVV10, optB88-vdW and RPBE are single points on those structures. optB88-vdW is close kin to rev-vdW-DF2, so their agreement shows little. RPBE has no dispersion, so it binds large fragments too weakly, to the slab and to each other. A star marks what is adsorbed. Energies are electronic, with no zero-point energy unless they say so. PET-MAD ran with D3 dispersion. The slab is Ru100, with its lowest 50 atoms held, in a cell of 1.59 nm² by 27.5 Å, with a dipole correction. Its k-mesh is 2×2 shifted for structures and 3×3 shifted for energies, which are extrapolated from a Gaussian smearing of 0.2 eV. Each energy had a search for lower electronic states. rev-vdW-DF2's also tested for a magnet, and the other methods have spin only where it found one. In a bond or a structure the slab's atoms are marked (s) and the layer's (l), and z is from the slab's highest atom under the layer alone. Atoms count as bonded within 1.22 times the sum of their covalent radii plus 0.1 Å, and hollows of different stacking aren't told apart. Wavenumbers are with the slab held still, so by the reduced mass the stretch of a bond to one of its atoms is too low, by up to about half where that atom is much the lighter. The layer is held still too, so the stretch of a heavy atom's bond to one of its light atoms can be several times too low. The layer's copies are spectators, and whatever the equation names is added to them. Every structure has that same count, which stay whole on the slab but are arranged anew, and its energy is taken against the layer alone, as its own search arranged it, which needn't be the lowest way. What is added can squeeze the spectators into the rest of a small cell, which can cost more than on a wide face at this coverage. Only a metal atom that is added, bare or in a complex, may bond to spectators, and not if one of its ligands is their like. Any other bond to one counts as another species, and so as another step. Whether such a layer would form, or last at a process's temperature, isn't tested here.", "the_layer_alone_in_rev-vdW-DF2": {"copies_by_their_bonds": {"O to 3 Ru": 12}}, "known_errors": ["Against 9 binding energies of H, O and small molecules on Ru, Rh and Ir, derived from measurements, the mean absolute error was 0.33 eV (29% of the mean size) in rev-vdW-DF2, 0.49 (43%) in r²SCAN+rVV10, 0.33 (29%) in optB88-vdW and 0.29 (25%) in RPBE. In rev-vdW-DF2, all of them were too strong. RPBE's error is mostly that of NH₃ and two alkanes, which it binds too weakly or not at all. In rev-vdW-DF2, 7 differences between them of over 0.2 eV (0.61 on average) were 25% off, and 100% had the right sign. So rev-vdW-DF2 missed our pass mark (0.2 eV and 25%, with differences under 50% off and 85% right in sign). Trends between faces are barely tested. No measured case had a halogen, a precursor or a large ligand, or was on Mo or a compound.", "In all 26 whole reactions that were checked against tabulated enthalpies (of metal halides, carbonyls and RuO₄), all four methods put the way from the gaseous precursor to the film too far uphill, by a mean 1.6 to 1.9 eV a molecule (47% to 57% of the mean size). Their spread doesn't show this error, and how it's shared among the steps is unknown.", "That check is of clean faces. Among spectators only two values were checked, water's binding among O on Ru and CO's barrier to burning among O on Rh (with 0.44 of a layer, against the measured 0.5), and the mean absolute error was 0.18 eV (20% of the mean size) in rev-vdW-DF2, 0.33 (37%) in r²SCAN+rVV10, 0.18 (21%) in optB88-vdW and 0.27 (30%) in RPBE. These are too few for a pass.", "A lower arrangement may exist. A fragment that is no step's reactant has seldom had such a start.", "Of 161 random states and tops on covered faces, a search twice as long from another seed found one lower by over 0.1 eV for 29 (18%), by 1.12 eV at most, and only a higher one for 25. It found one for 1 of the 2 that had none.", "In 14 random cases with no spin in the narrower cells, VASP's r²SCAN+rVV10 gave the saddles' heights over their two ends within 0.008 eV of this program's on average (1.0% of their mean size), and 0.04 eV at worst."], "search": "The learned potential PET-MAD relaxed 56 starts, and then 32 changes to the lowest. The starts brought the free molecule down onto the layer or into a hole in it, or took its poses from the clean face, so a lower form may lie behind a barrier. One more had DFT's state on the clean face, held while the spectators settled. Another learned potential relaxed the lowest again. DFT relaxed 7 of the proposed structures. The given state is from one that was taken from the path of a step.", "reaction": "Ru(Me-amd)2(CO)2(g) → Ru(Me-amd)2(CO)2*", "its_energy_eV": {"covered": {"rev-vdW-DF2": -3.5, "r²SCAN+rVV10": -4.3, "optB88-vdW": -3.46, "RPBE": 0.9, "range": "5.20 eV, 171% of their mean size (0.84 eV without RPBE)", "signs": "differ, but only by RPBE's"}, "clean": {"rev-vdW-DF2": -4.72, "r²SCAN+rVV10": -5.53, "optB88-vdW": -4.61, "RPBE": -0.78}}, "rise_from_the_clean_face_eV": {"rev-vdW-DF2": 1.22, "r²SCAN+rVV10": 1.22, "optB88-vdW": 1.15, "RPBE": 1.68, "range": "0.53 eV, 40% of their mean size (0.07 eV without RPBE)", "signs": "agree"}, "entrance": "PET-MAD pressed the molecule through the layer onto the slab and lifted it off in several ways, and DFT relaxed only the highest point of the lowest one or two, with the height of its centre held and springs that keep its bonds from stretching far, which can raise it. A point whose layer then moved by over 0.8 Å is passed over, so the easiest way in may be lower. It lay 2.1 Å from the slab, and at -0.91 eV against the free molecule in rev-vdW-DF2. So no clear barrier over the gas was seen, but the potential may hide one further in.", "in_rev-vdW-DF2": {"bonded": "Ru to 2 Ru; N to 1 Ru (×3); H to 1 Ru; N to 2 Ru; C to 1 Ru", "bonded_on_the_clean_face": "Ru to 2 Ru; N to 1 Ru (×3); H to 1 Ru; N to 2 Ru; C to 1 Ru", "bonds_to_the_slab_Å": {"Ru1–Ru(s)": [2.76, 2.82], "N6–Ru(s)": [2.13], "N12–Ru(s)": [2.19], "H18–Ru(s)": [1.95], "N21–Ru(s)": [2.16, 2.25], "N27–Ru(s)": [2.17], "C34–Ru(s)": [2.12]}, "own_bonds_Å": {"C2–N6": 1.47, "N6–C7": 1.32, "C7–C8": 1.5, "Ru1–N12": 2.19, "C7–N12": 1.4, "N12–C13": 1.49, "C17–N21": 1.47, "Ru1–C22": 2.18, "N21–C22": 1.41, "C22–C23": 1.51, "Ru1–N27": 2.18, "C22–N27": 1.37, "N27–C28": 1.48, "Ru1–C32": 1.86, "C32–O33": 1.17, "Ru1–C34": 1.99, "C34–O35": 1.18}, "bader_charge_e": -0.4, "bader_charges_e": {"Ru1": 0.73, "C2": 0.31, "N6": -1.09, "C7": 0.94, "C8": 0.01, "N12": -1.01, "C13": 0.29, "C17": 0.3, "N21": -0.99, "C22": 0.7, "C23": 0.03, "N27": -1.02, "C28": 0.3, "C32": 0.86, "O33": -1.12, "C34": 0.75, "O35": -1.08}, "work_function_eV": {"the_layer_alone": 6.06, "with_it": 4.7}, "wavenumbers_cm-1": "55 65 83 95 105 107 124 132 139 145 148 156 170 207 220 230 238 239 248 263 273 288 296 315 324 349 368 384 400 403 434 435 448 459 470 474 491 498 512 526 539 547 553 591 602 758 787 920 933 990 998 1005 1006 1040 1069 1081 1083 1084 1092 1098 1103 1115 1129 1239 1256 1317 1330 1349 1356 1366 1396 1397 1404 1407 1416 1422 1431 1433 1443 1444 1451 1464 1465 1506 1515 1767 1924 2640 2918 2936 2941 2950 2955 2964 2989 2996 3013 3017 3022 3028 3048 3067 3090 3093 3105", "to_the_nearest_spectators_Å": ["H30–O(l) 2.16", "H16–O(l) 2.29", "H31–O(l) 2.37"], "structure_Å": "Ru1 0.00 0.00 2.32; C2 -3.66 2.52 2.77; H3 -4.47 1.99 2.27; H4 -3.60 2.14 3.81; H5 -3.93 3.59 2.79; N6 -2.40 2.31 2.04; C7 -1.28 2.55 2.68; C8 -1.26 3.28 4.00; H9 -0.77 2.70 4.79; H10 -0.69 4.21 3.86; H11 -2.26 3.56 4.33; N12 -0.04 2.18 2.13; C13 1.12 2.78 2.84; H14 2.05 2.42 2.37; H15 1.15 2.48 3.89; H16 1.11 3.87 2.76; C17 -3.35 -0.75 2.38; H18 -3.96 -0.03 1.75; H19 -3.07 -0.11 3.23; H20 -4.02 -1.56 2.69; N21 -2.15 -1.26 1.69; C22 -1.21 -1.79 2.61; C23 -1.73 -2.38 3.89; H24 -2.30 -3.29 3.63; H25 -0.92 -2.67 4.57; H26 -2.39 -1.70 4.44; N27 -0.01 -2.17 2.07; C28 0.92 -2.90 2.95; H29 0.90 -2.50 3.97; H30 1.93 -2.79 2.57; H31 0.65 -3.97 2.96; C32 0.16 0.10 4.18; O33 0.29 0.16 5.33; C34 1.97 -0.05 2.06; O35 2.91 -0.06 2.77; Ru(s) -1.27 -0.24 -0.11; Ru(s) 1.56 -0.16 -0.02; Ru(s) -2.55 2.14 -0.08; Ru(s) 0.15 2.15 -0.06; Ru(s) -3.92 -0.17 -0.19; Ru(s) -2.53 -2.48 -0.04; Ru(s) 0.17 -2.47 -0.08; O(l) 2.82 -4.14 1.13; O(l) 0.13 5.23 1.20; O(l) 0.18 -5.66 1.37"}, "run_times": ["a search for a fragment's layers with the learned potential PET-MAD (137 atoms): 3,325 s on 16 vCPUs (AMD EPYC).", "anneals by molecular dynamics, and relaxations with a learned potential, and not DFT (112 atoms): 113 s on one shared H100.", "relaxations with a learned potential, and not DFT, 2 runs (112 to 147 atoms): 1 to 2 s each on one shared H100.", "rev-vdW-DF2 relaxation of a slab in our DFT code, 11 runs (112 to 147 atoms): 83 to 2,551 s each on 16 vCPUs (AMD EPYC, Intel Xeon).", "rev-vdW-DF2 single point on a slab in our DFT code, with a search for lower electronic states, 5 runs (112 atoms): 63 to 832 s each on 16 vCPUs (AMD EPYC).", "a search for a fragment's poses with the learned potential PET-MAD (135 atoms): 962 s on 16 vCPUs (AMD EPYC).", "a search for a fragment's poses among spectators with the learned potential PET-MAD (147 atoms): 2,146 s on 16 vCPUs (Intel Xeon).", "a search for spectators' places around a held fragment with the learned potential PET-MAD (147 atoms): 160 s on 16 vCPUs (Intel Xeon).", "r²SCAN+rVV10 single point on a slab in our DFT code, with a search for lower electronic states, 4 runs (112 to 147 atoms): 356 to 1,756 s each on 16 vCPUs (AMD EPYC, Intel Xeon).", "optB88-vdW single point on a slab in our DFT code, with a search for lower electronic states, 4 runs (112 to 147 atoms): 93 to 305 s each on 16 vCPUs (AMD EPYC, Intel Xeon).", "RPBE single point on a slab in our DFT code, with a search for lower electronic states, 4 runs (112 to 147 atoms): 85 to 225 s each on 16 vCPUs (AMD EPYC, Intel Xeon).", "a run of our DFT code that needed more memory, 2 runs (147 atoms): 264 to 390 s each on 16 vCPUs (AMD EPYC).", "rev-vdW-DF2 single point on a slab in our DFT code, with a search for lower electronic states, 2 runs (147 atoms): 632 to 730 s each on 32 vCPUs (AMD EPYC).", "rev-vdW-DF2 force constants of an adsorbate by finite differences in our DFT code, 6 runs (147 atoms): 1,216 to 7,863 s each on 16 vCPUs (AMD EPYC, Intel Xeon).", "rev-vdW-DF2 relaxation with a molecule's height held in our DFT code, with the learned potential PET-MAD choosing the steps, 2 runs (147 atoms): 856 to 2,867 s each on 16 vCPUs (AMD EPYC, Intel Xeon)."]}